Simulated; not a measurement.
{"formula": "Cs2CaTa2O7", "space_group": "I4/mmm", "property": "relaxed structure and formation energy", "method": {"name": "r²SCAN", "program": "dft", "known_error": "On oxides and halides in our tests, it missed measured formation enthalpies by 0.07 eV per atom and volumes by 1% on average. Its competing phases and elements may have used any of our builds. Put on one zero, their energies agreed within 0.13 meV per atom in nine of ten, but about one magnetic run in fifty ended in another state."}, "notes": ["A learned potential took the relaxation's first steps, and DFT finished it. No distortion of lower symmetry was looked for, except any that an order of spins or orbitals brings, so the crystal may be unstable against one.", "The values with spin–orbit coupling rest on a further run, with no atom moved. All the others leave it out.", "The hull is built from a list of measured and predicted phases of these elements, in the same method. Most of those were relaxed by a learned potential and then loosely by DFT, which in a few left the potential's cell as it was.", "In our tests the cohesive energies of 22 transition metals missed by 0.4 eV per atom on average, and a compound carries its elements' errors in proportion.", "A label such as O1 counts that element's sites, in the structure's order.", "The formation energy is relative to bcc Cs, fcc Ca, bcc Ta and O₂ molecules.", "Our list of phases has no other structure of this formula, so none was compared.", "The gap in r²SCAN is typically 20 to 30% too narrow, by our tests."], "structure": {"cell": {"a": 3.993, "c": 24.133}, "sites": [["Cs", "4e", 0, 0, 0.1909], ["Ca", "2a", 0, 0, 0], ["Ta", "4e", 0, 0, 0.4154], ["O", "2b", 0, 0, 0.5], ["O", "4e", 0, 0, 0.3383], ["O", "8g", 0, 0.5, 0.0758]], "relaxed_in": "r²SCAN", "before_relaxation": {"source": "a calculated one from the Alexandria database", "space_group": "I4/mmm", "cell": {"a": 4.028, "c": 24.714}, "sites": [["Cs", "4e", 0, 0, 0.1882], ["Ca", "2a", 0, 0, 0], ["Ta", "4e", 0, 0, 0.4167], ["O", "2b", 0, 0, 0.5], ["O", "4e", 0, 0, 0.3404], ["O", "8g", 0, 0.5, 0.075]]}}, "values": {"formation_energy_eV_per_atom": -2.921, "energy_above_hull_meV_per_atom": 28, "cohesive_energy_eV_per_atom": 6.19, "band_gap_eV": 2.57, "gap_is_direct": false, "least_direct_gap_eV": 3.22, "density_g_per_cm3": 6.73, "volume_Å3_per_atom": 16.04, "magnetic_order": "none", "formation_energy_with_spin_orbit_eV_per_atom": -2.919, "band_gap_with_spin_orbit_eV": 2.56, "least_direct_gap_with_spin_orbit_eV": 3.14, "dimensions_of_bonding": 3, "is_polar": false, "nearest_neighbours_Å": {"Ta–O": 1.86, "Ca–O": 2.71, "Cs–O": 2.91}, "neighbours": {"Cs": "9 O (4 at 2.91, 4 at 3.42 and 1 at 3.56 Å)", "Ca": "12 O (8 at 2.71 and 4 at 2.82 Å) [CaO₁₂ cuboctahedron]", "Ta": "6 O (1 at 1.86, 4 at 2.01 and 1 at 2.04 Å) [TaO₆ octahedron, angles 84 to 96°]", "O1": "2 Ta at 2.04 Å (180° apart) and 4 Ca at 2.82 Å", "O2": "1 Ta at 1.86 Å and 5 Cs (4 at 2.91 and 1 at 3.56 Å)", "O3": "2 Ta at 2.01 Å (168° apart), 2 Ca at 2.71 Å and 2 Cs at 3.42 Å"}, "shortest_distances_of_other_pairs_Å": {"Ca–Ta": 3.48, "Cs–Ta": 3.82, "Cs–Cs": 3.99, "Ca–Ca": 3.99, "Ta–Ta": 3.99}, "lowest_mixture_of_other_formulas": [{"formula": "Cs8Ta6O19", "space_group": "I4/m", "share_of_atoms": 0.688, "formation_energy_eV_per_atom": -2.771, "structure_is_from": "the Materials Project"}, {"formula": "Ca4Ta2O9", "space_group": "P2_1/c", "share_of_atoms": 0.312, "formation_energy_eV_per_atom": -3.342, "structure_is_from": "the Materials Project"}], "energy_above_that_mixture_meV_per_atom": 28}, "notes_on_the_results": {"notes": ["Through its 12 O, Ca shares faces with 4 Ca and 8 Ta, and corners with 4 Ca. Through its 6 O, Ta shares faces with 4 Ca, and corners with 5 Ta (Ta–O–Ta 168 to 180°). That count leaves out Cs.", "The strongest bonds, judged by their lengths, form a three-dimensional network, which would be layers without the Cs–O bonds of 3.56 Å or more.", "No moments survive from a start with parallel spins.", "The band gap is indirect, from the zone-boundary point k = (0.5, 0.5, 0) to Γ. The least direct gap lies at Γ. Here k is in the reciprocal axes of the conventional cell."]}, "run_times": {"relaxation_and_ground_state": ["The learned potential PET-MAD, first guess at the structure, which DFT may not use (12 atoms): 7 s on 4 vCPUs (AMD EPYC).", "r²SCAN single point, 3 runs (12 atoms): from 5 s (49 k-points, spin-polarised) to 12 s (200 k-points) on 4 vCPUs, summing to 24 s.", "r²SCAN relaxation (12 atoms, 49 k-points, 6 steps): 6 s on 4 vCPUs (AMD EPYC).", "r²SCAN single point with band energies, 2 runs (12 atoms, 49 k-points): 5 s (bands at 44 k-points) and 8 s (bands at 11 k-points) on 4 vCPUs.", "r²SCAN+SOC single point with band energies (12 atoms, 49 k-points, bands at 9 k-points): 8 s on 16 vCPUs (Intel Xeon).", "Together these used 5.5 vCPU-minutes."]}}